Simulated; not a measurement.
{"formula": "Mg8Ag6Sn", "space_group": "R-3", "property": "orbital make-up of the electronic states", "method": {"name": "r²SCAN, with Löwdin's projections of the states", "program": "our DFT code", "known_error": "In our tests on 61 crystals, our DFT code and VASP agreed within 0.05 eV on a centre and 1 point on a share nine times in ten, but another choice of orbitals often changes a share by 10 to 60% of itself, and typically moves a centre by 0.1 eV, or by 0.3 for an early metal's d and 0.7 for a metal's p."}, "notes": ["Our DFT code projects the states on free atoms' orbitals, made orthogonal by Löwdin's method, and our own script averages over energy, so counts and shares are approximate.", "A shell's centre is the mean energy of the middle 80% of its filled states, over all its element's atoms, and its marks are the means around their 10% and 90% points. Its count includes its share of the bonds, so a formally empty shell has one too.", "Energies are from the Fermi level, and states are counted down to −12 eV, or −17 for Sn 5s and Sn 5p. A shell may have gaps between its marks, so its centre is a mean and needn't be a level. Weight in a distant band can pull a mark far out, and the centre too.", "Densities of states are of both spins, and are converged to about 5%, except beside narrow peaks and in dips. Those at the Fermi level are averaged over about 0.1 eV, so beside a steep edge they take in its tail.", "These states are calculated without spin–orbit coupling, which would split Sn 5p."], "caution": "Some of these results are doubtful; see the notes after them.", "values": {"filled_shells": {"Ag 4d": {"electrons_per_atom": 9.9, "centre_eV": -5.42, "lower_mark_eV": -6.0, "upper_mark_eV": -4.7}, "Sn 5s": {"electrons_per_atom": 1.7, "centre_eV": -7.45, "lower_mark_eV": -9.0, "upper_mark_eV": -2.3}, "Sn 5p": {"electrons_per_atom": 3.7, "centre_eV": -2.89, "lower_mark_eV": -6.2, "upper_mark_eV": -0.6}}, "states_at_the_fermi_level_per_eV_per_atom": 0.36, "mean_states_per_eV_per_atom_in_ranges_from_the_fermi_level": {"−1.5 to 0 eV": 0.36, "−0.3 to 0 eV": 0.38, "0 to 0.3 eV": 0.31, "0 to 1.5 eV": 0.26}, "shares_at_the_fermi_level_percent": {"Sn 5p": 9, "Ag 4d": 3, "Sn 5s": 1, "the rest": 87}, "states_at_the_fermi_level_per_eV_per_atom_of_its_element": {"Ag 4d": 0.027, "Sn 5s": 0.049, "Sn 5p": 0.49}}, "structure": {"cell": {"a": 7.995, "c": 17.034}, "sites": [["Mg", "6c", 0, 0, 0.3324], ["Mg", "18f", 0.0019, 0.3376, 0.7836], ["Ag", "18f", 0.0007, 0.3409, 0.9489], ["Sn", "3a", 0, 0, 0]], "relaxed_in": "r²SCAN", "starting_structure": "a calculated one from the Alexandria database"}, "ground_state": {"method": "r²SCAN", "program": "our DFT code", "energy_above_hull_meV_per_atom": 115, "magnetic_order": "none"}, "notes_on_the_results": {"notes": ["Within 1.5 eV of the Fermi level the density of states, per eV and atom and averaged over about 0.1 eV, is highest (0.43) at −0.70 eV. Within 1.5 eV of the Fermi level it is lowest (0.21) at +0.70 eV.", "The rest of the states lies in shells that aren't named, such as most elements' outer s, or in no orbital, as between the atoms. At the Fermi level it is so large that the named shells are a poor description. Most metals' empty p shells aren't projected on, so their neighbours' counts and shares take in part of that weight."]}, "run_times": {"this_property": ["Our DFT code, r²SCAN single point with density of states (15 atoms, 6×6×6 k-mesh, 10×10×10 k-mesh for the density of states): 20 s on 16 vCPUs (AMD EPYC)."]}}